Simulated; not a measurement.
{"formula": "Sc3SbSe2", "space_group": "C2/c", "property": "relaxed structure and formation energy", "method": {"name": "r²SCAN", "program": "dft", "known_error": "On compounds other than oxides and halides in our tests, it missed measured formation enthalpies by 0.06 eV per atom and volumes by 1.6% on average. Its competing phases and elements may have used any of our builds. Put on one zero, their energies agreed within 0.13 meV per atom in nine of ten, but about one magnetic run in fifty ended in another state."}, "notes": ["A learned potential took the relaxation's first steps, and DFT finished it. No distortion of lower symmetry was looked for, except any that an order of spins or orbitals brings, so the crystal may be unstable against one.", "The values with spin–orbit coupling rest on a further run, with no atom moved. All the others leave it out.", "The hull is built from a list of measured and predicted phases of these elements, in the same method. Most of those were relaxed by a learned potential and then loosely by DFT, which in a few left the potential's cell as it was.", "In our tests the cohesive energies of 22 transition metals missed by 0.4 eV per atom on average, and a compound carries its elements' errors in proportion.", "The states at the Fermi level are averaged over about 0.1 eV.", "A label such as Sc1 counts that element's sites, in the structure's order.", "The formation energy is relative to hcp Sc (ferromagnetic in r²SCAN, unlike the real metal; the moments lower that metal by about 40 meV per Sc atom), rhombohedral Sb and trigonal Se.", "Our list of phases has no other structure of this formula, so none was compared."], "values": {"formation_energy_eV_per_atom": -1.566, "energy_above_hull_meV_per_atom": 42, "cohesive_energy_eV_per_atom": 4.85, "band_gap_eV": 0.0, "states_at_fermi_level_per_eV_per_atom": 0.52, "unenhanced_sommerfeld_coefficient_mJ_per_K2_per_mol_of_atoms": 1.22, "density_g_per_cm3": 5.2, "volume_Å3_per_atom": 22.06, "magnetic_order": "none", "formation_energy_with_spin_orbit_eV_per_atom": -1.565, "band_gap_with_spin_orbit_eV": 0.0, "states_at_fermi_level_with_spin_orbit_per_eV_per_atom": 0.52, "dimensions_of_bonding": 3, "is_polar": false, "nearest_neighbours_Å": {"Sc–Se": 2.73, "Sc–Sb": 2.84}, "neighbours": {"Sc1": "4 Se at 2.80 Å and 2 Sb at 2.84 Å", "Sc2": "4 Se at 2.73 to 2.80 Å and 2 Sb at 2.87 and 2.88 Å [ScSe₄, with angles of 91 to 174°]", "Sb": "6 Sc (2 at 2.84, 2 at 2.87 and 2 at 2.88 Å) [octahedron, angles 87 to 94°]", "Se1": "6 Sc (2 at 2.74, 2 at 2.79 and 2 at 2.80 Å) [SeSc₆ octahedron, angles 88 to 95°]", "Se2": "6 Sc (2 at 2.73 and 4 at 2.80 Å) [SeSc₆ octahedron, angles 86 to 93°]"}, "shortest_distances_of_other_pairs_Å": {"Sc–Sc": 3.81, "Sb–Sb": 3.92}, "lowest_mixture_of_other_formulas": [{"formula": "Sc2SbSe", "space_group": "Pnma", "share_of_atoms": 0.667, "formation_energy_eV_per_atom": -1.494, "structure_is_by_analogy": true}, {"formula": "ScSe", "space_group": "P6_3/mmc", "share_of_atoms": 0.333, "formation_energy_eV_per_atom": -1.836, "structure_is_by_analogy": true}], "energy_above_that_mixture_meV_per_atom": 42}, "structure": {"cell": {"a": 6.871, "b": 11.901, "c": 6.866, "beta": 109.44}, "sites": [["Sc", "4c", 0.25, 0.25, 0], ["Sc", "8f", 0.2337, 0.0888, 0.4966], ["Sb", "4e", 0, 0.5791, 0.25], ["Se", "4e", 0, 0.2537, 0.25], ["Se", "4e", 0, 0.9161, 0.25]], "relaxed_in": "r²SCAN", "before_relaxation": {"source": "a calculated one from the Alexandria database", "space_group": "C2/c", "cell": {"a": 6.892, "b": 11.904, "c": 6.883, "beta": 109.39}, "sites": [["Sc", "4c", 0.25, 0.25, 0], ["Sc", "8f", 0.2307, 0.0895, 0.495], ["Sb", "4e", 0, 0.5782, 0.25], ["Se", "4e", 0, 0.2551, 0.25], ["Se", "4e", 0, 0.9159, 0.25]]}}, "notes_on_the_results": {"notes": ["Through its 4 Se, Sc1 shares edges with 4 Sc, and corners with 12 Sc (Sc–Se–Sc 90 to 178°). Through its 4 Se, Sc2 shares edges with 5 Sc, and corners with 10 Sc (Sc–Se–Sc 91 to 178°). That count leaves out Sb.", "The ScSe in the mixture lies 33 meV per atom below a measured form, which is in space group Fm-3m (COD 1537916).", "No lower state came from starting with parallel or opposed spins."]}, "run_times": {"relaxation_and_ground_state": ["The learned potential PET-MAD, first guess at the structure, which DFT may not use (12 atoms): 10 s on 4 vCPUs (AMD EPYC).", "r²SCAN single point, 3 runs (12 atoms): from 17 s (5×5×5 k-mesh, light settings) to 20 s (150 k-points, light settings) on 4 vCPUs (AMD EPYC), summing to 56 s.", "r²SCAN single point, 10 runs: from 10 s to 24 s (both of those: 12 atoms, 5×5×5 k-mesh, spin-polarised, light settings) on 16 vCPUs (AMD EPYC), summing to 2.4 min.", "r²SCAN relaxation (12 atoms, 160 k-points, 5 steps): 18 s on 16 vCPUs (AMD EPYC).", "r²SCAN single point with band energies (12 atoms, 192 k-points, bands at 272 k-points): 21 s on 16 vCPUs (AMD EPYC).", "r²SCAN single point with density of states (12 atoms, 80 k-points, 640-point k-mesh for the density of states): 12 s on 16 vCPUs (AMD EPYC).", "r²SCAN+SOC single point with density of states (12 atoms, 80 k-points, 640-point k-mesh for the density of states): 53 s on 16 vCPUs (AMD EPYC).", "Together these used 71 vCPU-minutes."]}}